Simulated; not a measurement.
{"formula": "BiHg4Se2Cl5", "space_group": "P2_1/c", "property": "relaxed structure and formation energy", "method": {"name": "r²SCAN+rVV10", "program": "dft"}, "notes": ["The values with spin–orbit coupling rest on a further run, with no atom moved. All the others leave it out. In our tests on four compounds of Pb, formation energies lay 0.12 eV per atom below measured enthalpies on average without the coupling, and 0.03 below with it.", "The hull is built from a list of measured and predicted phases of these elements, in the same method. Most of those were relaxed by a learned potential and then loosely by DFT, which in a few left the potential's cell as it was.", "Without spin–orbit coupling, which lowers free atoms of Tl, Pb, Bi and Po, the cohesive energy is too high.", "A label such as Hg1 counts that element's sites, in the structure's order.", "Our list of phases has no other structure of this formula, so none was compared.", "Without spin–orbit coupling, the gap in r²SCAN+rVV10 of a compound of Pb, Bi or Po can be far wider than the real one, as it is in PbTe and Bi₂Te₃.", "With spin–orbit coupling a gap in r²SCAN+rVV10 is usually too narrow, so it needn't be nearer the real one than the gap without."], "caution": "Some of these results are doubtful; see the notes after them.", "structure": {"cell": {"a": 9.501, "b": 10.286, "c": 16.526, "beta": 121.13}, "sites": [["Bi", "4e", 0.0163, -0.0001, 0.2621], ["Hg", "4e", 0.1414, 0.2493, 0.5471], ["Hg", "4e", 0.1753, 0.7508, 0.0517], ["Hg", "4e", 0.4742, 0.2378, 0.4866], ["Hg", "4e", 0.4908, 0.0083, 0.1475], ["Se", "4e", 0.458, 0.2514, 0.132], ["Se", "4e", 0.4924, 0.7364, 0.6525], ["Cl", "4e", 0.073, 0.2495, 0.3075], ["Cl", "4e", 0.1933, 0.5021, 0.1689], ["Cl", "4e", 0.2088, 0.006, 0.1893], ["Cl", "4e", 0.2431, 0.5485, 0.4133], ["Cl", "4e", 0.2678, 0.529, 0.9435]], "relaxed_in": "r²SCAN+rVV10", "before_relaxation": {"source": "a calculated one from the Materials Project", "space_group": "P2_1/c", "cell": {"a": 9.729, "b": 10.683, "c": 16.977, "beta": 120.65}, "sites": [["Bi", "4e", 0.0178, 0.0002, 0.2648], ["Hg", "4e", 0.1445, 0.2495, 0.5469], ["Hg", "4e", 0.1708, 0.749, 0.0496], ["Hg", "4e", 0.4852, 0.2458, 0.4919], ["Hg", "4e", 0.4887, 0.0056, 0.1468], ["Se", "4e", 0.4564, 0.243, 0.1322], ["Se", "4e", 0.4823, 0.7332, 0.6467], ["Cl", "4e", 0.0638, 0.2433, 0.2972], ["Cl", "4e", 0.1984, 0.5023, 0.173], ["Cl", "4e", 0.212, 0.0009, 0.1967], ["Cl", "4e", 0.2371, 0.5368, 0.4083], ["Cl", "4e", 0.2646, 0.5273, 0.9404]]}}, "values": {"formation_energy_eV_per_atom": -0.766, "energy_above_hull_meV_per_atom": 0, "cohesive_energy_eV_per_atom": 2.22, "band_gap_eV": 2.56, "gap_is_direct": false, "least_direct_gap_eV": 2.7, "density_g_per_cm3": 6.47, "volume_Å3_per_atom": 28.8, "magnetic_order": "none", "formation_energy_with_spin_orbit_eV_per_atom": -0.728, "band_gap_with_spin_orbit_eV": 2.16, "least_direct_gap_with_spin_orbit_eV": 2.21, "dimensions_of_bonding": 3, "is_polar": false, "nearest_neighbours_Å": {"Hg–Se": 2.49, "Hg–Hg": 2.58, "Bi–Cl": 2.65}, "neighbours": {"Bi": "6 Cl at 2.65 to 2.77 Å [BiCl₆ octahedron, angles 79 to 105°]", "Hg1 and Hg2": "1 Hg at 2.58 Å, 1 Se at 2.58 Å (Hg–Hg–Se 175 to 177°) and 1 Cl at 3.15 to 3.16 Å [more Cl from 3.27 Å]", "Hg3 and Hg4": "2 Se at 2.49 to 2.52 Å (171 to 174° apart) and 3 Cl at 2.97 to 3.23 Å [1 more Cl at 3.38 to 3.41 Å]", "Se1 and Se2": "3 Hg at 2.49 to 2.58 Å", "Cl1": "2 Bi at 2.65 and 2.77 Å (144° apart)", "Cl2 and Cl5": "1 Bi at 2.72 to 2.76 Å and 3 Hg at 2.97 to 3.29 Å", "Cl3": "1 Bi at 2.66 Å and 1 Hg at 3.09 Å (Bi–Cl–Hg 168°)", "Cl4": "1 Bi at 2.71 Å and 2 Hg at 3.19 Å"}, "lowest_mixture_of_other_formulas": [{"formula": "Bi2Hg3Se2Cl8", "space_group": "C2/m", "share_of_atoms": 0.625, "formation_energy_eV_per_atom": -0.946, "structure_is_by_analogy": true}, {"formula": "Hg3Se2Cl2", "space_group": "I2_13", "share_of_atoms": 0.292, "formation_energy_eV_per_atom": -0.589, "structure_is_from": "the Materials Project"}, {"formula": "Hg", "share_of_atoms": 0.083}], "energy_above_that_mixture_meV_per_atom": -3}, "measured": ["Measured: band gap 2.53 eV (powder, diffuse reflectance)."], "notes_on_the_results": {"notes": ["DFT reaches this structure both by itself and after a learned potential has taken the relaxation's first steps. No distortion of lower symmetry was looked for, except any that an order of spins or orbitals brings, so the crystal may be unstable against one.", "Through its 6 Cl, Bi shares an edge with 1 Hg, and corners with 2 Bi (Bi–Cl–Bi 144°) and 6 Hg. Through their 1 Se and 1 Cl, Hg1 and Hg2 each share corners with 1 Bi and 4 Hg (Hg–Se/Cl–Hg 93 to 114°). Through its 2 Se and 3 Cl, Hg3 shares edges with 2 Hg, and corners with 3 Bi and 3 Hg (Hg–Se–Hg 94 to 96°). Through its 2 Se and 3 Cl, Hg4 shares edges with 1 Bi and 1 Hg, and corners with 1 Bi and 5 Hg (Hg–Se/Cl–Hg 93 to 114°).", "The formation energy is relative to rhombohedral Bi, solid Hg, trigonal Se and Cl₂ molecules.", "The relaxed crystal is itself among the listed phases, one from the Materials Project, and the Materials Project or the COD lists a sample in its space group.", "No moments survive from a start with parallel spins.", "The band gap is indirect, from Γ to the zone-boundary point k = (0.5, 0, 0). The least direct gap lies at the zone-boundary point k = (0.5, 0, 0). Here k is in the reciprocal axes of the conventional cell.", "Its band edges weren't searched for again with spin–orbit coupling, so its gap with that may be too wide."], "on_the_method": {"known_error": "On compounds with a large volume per atom in our tests, it missed measured formation enthalpies by 0.06 eV per atom and volumes by 1.7% on average. Its competing phases and elements may have used any of our builds. Put on one zero, their energies agreed within 0.13 meV per atom in nine of ten, but about one magnetic run in fifty ended in another state."}}, "run_times": {"relaxation_and_ground_state": ["The learned potential PET-MAD, first guess at the structure, which DFT may not use (48 atoms): 12 s on 4 vCPUs (AMD EPYC).", "r²SCAN+rVV10 single point, 2 runs (48 atoms, 8 k-points, spin-polarised): 19 to 21 s each on 16 vCPUs (AMD EPYC).", "r²SCAN+rVV10 single point (48 atoms, 4 k-points): 43 s on 4 vCPUs (Intel Xeon).", "r²SCAN+rVV10 relaxation, 4 runs (48 atoms): from 21 s (6 k-points, 6 steps) to 84 s (4 k-points, 6 steps) on 16 vCPUs, summing to 3.5 min.", "r²SCAN+rVV10 single point with band energies, 2 runs (48 atoms, 8 k-points): 35 s (bands at 22 k-points) and 44 s (bands at 29 k-points) on 16 vCPUs.", "r²SCAN+rVV10+SOC single point with band energies (48 atoms, 4 k-points, bands at 12 k-points): 65 s on 16 vCPUs (AMD EPYC).", "Together these used 1.8 vCPU-hours."]}}